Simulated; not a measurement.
{"formula": "Sr2Rh4BiSb3", "space_group": "P-4m2", "property": "plasma frequency and Fermi velocity", "method": {"name": "r²SCAN", "program": "The DFT code and BoltzTraP2 26.3.1", "known_error": "In our tests on 28 metals, its plasma frequencies missed the measured ones by 13% in the median and were mostly too high, most of all in the magnets Fe and FeSn, at 1.7 and 2.6 times the measured."}, "notes": ["BoltzTraP2 interpolated the bands from 330 irreducible k-points. The sums over the Fermi surface are at 300 K, without spin–orbit coupling. The plasma frequency is Drude's, unscreened. All electrons are taken to have one mean free path λ, which isn't calculated. Correlations that make electrons heavier are left out.", "These are the figures of the magnetic order that is given, and can change much with that order."], "caution": "The crystal's structure or ground state is in some doubt; see the notes after the results.", "structure": {"cell": {"a": 4.611, "c": 10.637}, "sites": [["Sr", "2g", 0, 0.5, 0.2451], ["Rh", "1a", 0, 0, 0], ["Rh", "1b", 0.5, 0.5, 0], ["Rh", "2g", 0, 0.5, 0.6306], ["Bi", "1c", 0.5, 0.5, 0.5], ["Sb", "1d", 0, 0, 0.5], ["Sb", "2g", 0, 0.5, 0.8755]], "relaxed_in": "r²SCAN", "starting_structure": "a calculated one from the Alexandria database"}, "values": {"plasma_frequency_eV": 3.6, "rms_fermi_velocity_1e5_m_per_s": 4.44, "resistivity_times_mean_free_path_1e-16_ohm_m2": 17.8, "lowest_plasma_frequency_eV": 1.83, "highest_plasma_frequency_eV": 4.21, "resistivity_times_mean_free_path_along_best_axis_1e-16_ohm_m2": 13.0, "resistivity_times_mean_free_path_along_worst_axis_1e-16_ohm_m2": 70.1}, "ground_state": {"method": "r²SCAN", "program": "dft", "energy_above_hull_meV_per_atom": 28, "magnetic_order": "antiferromagnetic", "kind_of_order_is_decided_in_this_method": false}, "notes_on_the_results": {"notes": ["The plasma frequency is 4.21 eV in the ab plane and 1.83 along c, with a root mean square of 3.60. On their own k-mesh, these sums have 0.57 states per eV and atom at the Fermi level.", "The resistivity times λ is 13.0 × 10⁻¹⁶ Ω m² in the ab plane and 70.1 along c, with a harmonic mean of 17.8.", "The remaining notes are on the crystal's structure and ground state.", "The magnetic order is undecided, since the lowest states are too close to rank with confidence. DFT often gives a metal weak moments that the real one lacks, so this one's may not be real.", "The ground state leaves out spin–orbit coupling, which is strong on Rh, and can change or remove the moments, and with them the order and any gap."]}, "run_times": {"this_property": ["r²SCAN single point with band energies, 7 runs (20 atoms, 256 k-points, spin-polarised): from 49 s (bands at 30 k-points) to 5.1 min (bands at 320 k-points) on 16 vCPUs (AMD EPYC), summing to 21 min.", "BoltzTraP2, band interpolation and Boltzmann transport, 4 runs (20 atoms): from 4 s (30 bands, 30 irreducible k-points) to 12 s (30 bands, 330 irreducible k-points) on 4 vCPUs (AMD EPYC), summing to 27 s.", "Together these used 5.7 vCPU-hours."]}}